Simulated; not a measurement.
{"formula": "SrTiTeO6", "space_group": "P-31c", "property": "relaxed structure and formation energy", "method": {"name": "r²SCAN", "program": "dft", "known_error": "On oxides and halides in our tests, it missed measured formation enthalpies by 0.07 eV per atom and volumes by 1% on average. Its competing phases and elements may have used any of our builds. Put on one zero, their energies agreed within 0.13 meV per atom in nine of ten, but about one magnetic run in fifty ended in another state."}, "notes": ["A learned potential took the relaxation's first steps, and DFT finished it. No distortion of lower symmetry was looked for, except any that an order of spins or orbitals brings, so the crystal may be unstable against one.", "The values with spin–orbit coupling rest on a further run, with no atom moved. All the others leave it out.", "The hull is built from a list of measured and predicted phases of these elements, in the same method. Most of those were relaxed by a learned potential and then loosely by DFT, which in a few left the potential's cell as it was.", "In our tests the cohesive energies of 22 transition metals missed by 0.4 eV per atom on average, and a compound carries its elements' errors in proportion.", "Our list of phases has no other structure of this formula, so none was compared.", "In a wide-gap oxide of Ti, V, Nb, Ta, Mo or W, the gap in r²SCAN is typically 0 to 15% below the measured edge of absorption, by our tests."], "structure": {"cell": {"a": 5.198, "c": 10.709}, "sites": [["Sr", "2b", 0, 0, 0], ["Ti", "2c", "1/3", "2/3", 0.25], ["Te", "2d", "2/3", "1/3", 0.25], ["O", "12i", 0.006, 0.3852, 0.649]], "relaxed_in": "r²SCAN", "before_relaxation": {"source": "a calculated one from the Alexandria database", "space_group": "P-31c", "cell": {"a": 5.256, "c": 10.823}, "sites": [["Sr", "2b", 0, 0, 0], ["Ti", "2c", "1/3", "2/3", 0.25], ["Te", "2d", "2/3", "1/3", 0.25], ["O", "12i", 0.0047, 0.3848, 0.6488]]}}, "values": {"formation_energy_eV_per_atom": -2.456, "energy_above_hull_meV_per_atom": 0, "cohesive_energy_eV_per_atom": 5.32, "band_gap_eV": 3.15, "gap_is_direct": false, "least_direct_gap_eV": 3.28, "density_g_per_cm3": 4.76, "volume_Å3_per_atom": 13.92, "magnetic_order": "none", "formation_energy_with_spin_orbit_eV_per_atom": -2.448, "band_gap_with_spin_orbit_eV": 3.16, "least_direct_gap_with_spin_orbit_eV": 3.27, "dimensions_of_bonding": 3, "is_polar": false, "nearest_neighbours_Å": {"Te–O": 1.93, "Ti–O": 1.97, "Sr–O": 2.55}, "neighbours": {"Sr": "6 O at 2.55 Å [SrO₆ octahedron, angles 85 to 95°]", "Ti": "6 O at 1.97 Å [TiO₆ octahedron, angles 78 to 98°]", "Te": "6 O at 1.93 Å [TeO₆ octahedron, angles 80 to 98°]", "O": "1 Te at 1.93 Å, 1 Ti at 1.97 Å (Te–O–Ti 101°) and 1 Sr at 2.55 Å"}, "lowest_mixture_of_other_formulas": [{"formula": "SrTeO4", "space_group": "Pbcn", "share_of_atoms": 0.667, "formation_energy_eV_per_atom": -1.962, "structure_is_from": "the Materials Project"}, {"formula": "TiO2", "space_group": "I4_1/amd", "share_of_atoms": 0.333, "formation_energy_eV_per_atom": -3.326, "structure_is_from": "the Materials Project"}], "energy_above_that_mixture_meV_per_atom": -39}, "notes_on_the_results": {"notes": ["Through its 6 O, Sr shares corners with 6 Ti and 6 Te. Through its 6 O, Ti shares edges with 3 Te, and corners with 6 Sr. Through its 6 O, Te shares edges with 3 Ti, and corners with 6 Sr.", "The formation energy is relative to fcc Sr (ferromagnetic in r²SCAN, unlike the real metal; the moments lower that metal by about 8 meV per Sr atom), ω-Ti (lower in r²SCAN than its usual form), trigonal Te and O₂ molecules.", "The TiO₂ in the mixture lies 14 meV per atom below its usual form, which is in space group P4_2/mnm (COD 9001681).", "The relaxed crystal is itself among the listed phases, one from Alexandria.", "No moments survive from a start with parallel spins.", "The band gap is indirect, from M to Γ. The least direct gap lies at Γ."]}, "run_times": {"relaxation_and_ground_state": ["The learned potential PET-MAD, first guess at the structure, which DFT may not use (18 atoms): 12 s on 4 vCPUs (AMD EPYC).", "r²SCAN single point, 3 runs (18 atoms): from 7 s (32 k-points) to 16 s (196 k-points) on 4 vCPUs (AMD EPYC), summing to 34 s.", "r²SCAN relaxation (18 atoms, 48 k-points, 5 steps): 12 s on 4 vCPUs (AMD EPYC).", "r²SCAN single point with band energies, 2 runs (18 atoms, 48 k-points): 8 s (bands at 9 k-points) and 14 s (bands at 36 k-points) on 4 vCPUs (AMD EPYC).", "r²SCAN+SOC single point with band energies (18 atoms, 32 k-points, bands at 8 k-points): 8 s on 16 vCPUs (AMD EPYC).", "Together these used 7.5 vCPU-minutes."]}}